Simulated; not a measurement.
{"material": "amorphous Hf₀.₅La₀.₅O₁.₅N₀.₁₇ on 4H-SiC", "family": "amorphous insulators on GaN and silicon carbide", "design": {"channel": "4H-SiC", "host": "La", "guest": "Hf", "share": 0.5, "nitrogen": 0.1}, "what": "one cell of amorphous Hf₀.₅La₀.₅O₁.₅N₀.₁₇", "formula": "Hf18La18N6O54", "method": "Quenched from the melt with the learned potential PET-MAD, which also gave the vibrations, and relaxed with its cell in r²SCAN (our DFT code). The gap with vibrations is from one snapshot, so its difference from the gap at rest is noisy. A gap is at Γ. It passes over one filled level for every 20 anions, and up to as many empty ones that are spread over fewer than ten atoms. The optical permittivity is from r²SCAN in VASP.", "check_against_measurements": {"summary": "Barriers for holes were compared with 18 photoemission values from three groups, mostly of simple oxides on GaN. A change of insulator within one group's values was 0.63 eV off, against 1.03 eV for predicting no change, but among the metal oxides alone it was hardly better than predicting no change. Barriers for electrons failed the same check (1.6 eV off, no better than no change), and oxynitrides, the interface's own dipole and the other properties are unchecked.", "properties": {"barrier for holes": {"bar": "missed, with an error in a change of 0.63 eV, where 0.5 was allowed and predicting no change gives 1.03", "least_change_taken_as_resolved": "0.65 eV"}}, "failed": {"barrier for electrons": "an error in a change of 1.63 eV, against a bar of 0.50 and 1.60 for predicting no change"}}, "known_limit": "Against 12 measured cases on GaN and SiC, ten of this method's conduction edges were within about 0.8 eV, as often high as low. MgO's was about 3 eV too low, and that of an oxide of Al and Ti 1.5 eV too high. So a change in the barrier for electrons between insulators was no better than predicting none.", "caveats": ["By our own rule, a cell is partly crystallised if its cations' strongest Bragg peak is over half a perfect crystal's. Glassy ones have 0.15 to 0.4 of it, and some lie between.", "The hybrid's gaps of these glasses can miss those of real films by about 2 eV either way. Silica's is 9.9 eV against a measured 8.9 (Afanas'ev and Stesmans, 2000), and MgO's barriers on GaN are 2.3 eV for holes and 0.1 for electrons, against a measured 1.2 and 2.8 (Supardan and colleagues, 2019)."], "quench_ps": 14.4, "partly_crystallised": false, "density_g_cm3": 6.962, "optical_permittivity_zz": 3.968, "gap_ev": {"r2scan": 3.549, "hse06": 4.416, "dielectric_dependent_pbe0": 5.169, "dielectric_dependent_pbe0_with_vibrations": 4.893}, "cations": {"Hf": {"anions_around": 5.722, "median_bond_angstrom": 2.08}, "La": {"anions_around": 6.444, "median_bond_angstrom": 2.473}}, "largest_force_left_ev_angstrom": 0.034, "structure_from_learned_potential": {"lattice_angstrom": [[11.618, 0.0, 0.0], [0.0, 11.618, 0.0], [0.0, 0.0, 11.618]], "sites_fractional": [["Hf", 0.6611, 0.7597, 0.1595], ["O", 0.0047, 0.5233, 0.0118], ["Hf", 0.0422, 0.3988, 0.8707], ["O", 0.9868, 0.8516, 0.1187], ["O", 0.3338, 0.3927, 0.2652], ["O", 0.7101, 0.2104, 0.7873], ["Hf", 0.3907, 0.3367, 0.6593], ["Hf", 0.3695, 0.8138, 0.6651], ["Hf", 0.1607, 0.8553, 0.1845], ["Hf", 0.4696, 0.5725, 0.5329], ["La", 0.2459, 0.5834, 0.3054], ["La", 0.432, 0.2609, 0.3654], ["La", 0.121, 0.1163, 0.6657], ["O", 0.4919, 0.3892, 0.522], ["O", 0.6001, 0.1402, 0.2762], ["O", 0.084, 0.4901, 0.7287], ["La", 0.1123, 0.8399, 0.5143], ["O", 0.0847, 0.6483, 0.4084], ["Hf", 0.8555, 0.8484, 0.0007], ["O", 0.4197, 0.0426, 0.3976], ["O", 0.8129, 0.4076, 0.1666], ["N", 0.216, 0.81, 0.0335], ["O", 0.02, 0.946, 0.6701], ["O", 0.8297, 0.6602, 0.1779], ["La", 0.6865, 0.3399, 0.6149], ["N", 0.9601, 0.7417, 0.8981], ["Hf", 0.0944, 0.6829, 0.9965], ["La", 0.7008, 0.5285, 0.3299], ["O", 0.7217, 0.7397, 0.9881], ["La", 0.5687, 0.0318, 0.0933], ["O", 0.4879, 0.9582, 0.6747], ["N", 0.5102, 0.8453, 0.1439], ["O", 0.642, 0.5688, 0.5368], ["O", 0.4657, 0.7536, 0.5276], ["O", 0.6508, 0.7409, 0.3307], ["Hf", 0.9101, 0.2571, 0.4564], ["O", 0.8726, 0.3859, 0.8946], ["O", 0.0906, 0.6635, 0.1812], ["N", 0.1608, 0.3513, 0.0072], ["O", 0.3109, 0.2198, 0.5495], ["La", 0.7319, 0.7564, 0.5234], ["O", 0.5624, 0.1651, 0.542], ["O", 0.388, 0.1066, 0.9986], ["O", 0.8889, 0.3693, 0.5865], ["Hf", 0.9248, 0.8285, 0.7456], ["O", 0.0401, 0.2295, 0.8322], ["O", 0.8555, 0.97, 0.8811], ["Hf", 0.3908, 0.0267, 0.8405], ["O", 0.4129, 0.6347, 0.7064], ["O", 0.8251, 0.1557, 0.3184], ["La", 0.18, 0.1412, 0.0101], ["O", 0.6013, 0.5887, 0.1376], ["O", 0.7336, 0.331, 0.4016], ["O", 0.9737, 0.1891, 0.1005], ["O", 0.2643, 0.796, 0.312], ["O", 0.2113, 0.7206, 0.6457], ["O", 0.1472, 0.0251, 0.1853], ["Hf", 0.6798, 0.102, 0.4326], ["O", 0.0339, 0.1479, 0.4878], ["O", 0.3025, 0.4844, 0.5751], ["O", 0.4513, 0.5787, 0.357], ["N", 0.3266, 0.5733, 0.1061], ["La", 0.4592, 0.8495, 0.3499], ["O", 0.9985, 0.3822, 0.3668], ["La", 0.6767, 0.0228, 0.7131], ["La", 0.9472, 0.0286, 0.2289], ["La", 0.3959, 0.7408, 0.0013], ["O", 0.7608, 0.8427, 0.7023], ["Hf", 0.7172, 0.2688, 0.221], ["La", 0.0166, 0.375, 0.168], ["O", 0.2171, 0.6, 0.8954], ["Hf", 0.3999, 0.0677, 0.5642], ["O", 0.857, 0.6258, 0.4104], ["Hf", 0.9575, 0.7036, 0.2891], ["Hf", 0.2485, 0.5683, 0.7196], ["O", 0.4482, 0.3874, 0.0252], ["O", 0.3072, 0.4106, 0.7989], ["Hf", 0.4623, 0.4826, 0.1722], ["N", 0.2713, 0.9508, 0.5935], ["O", 0.9437, 0.7244, 0.6114], ["O", 0.5695, 0.0364, 0.8884], ["O", 0.2209, 0.0601, 0.8398], ["O", 0.6942, 0.2057, 0.0583], ["O", 0.576, 0.367, 0.2437], ["La", 0.8567, 0.1819, 0.9204], ["O", 0.3755, 0.8525, 0.8348], ["O", 0.9919, 0.8613, 0.3451], ["O", 0.7554, 0.9204, 0.1353], ["La", 0.5466, 0.2566, 0.8992], ["La", 0.8007, 0.5466, 0.0048], ["Hf", 0.2934, 0.4534, 0.9756], ["O", 0.6676, 0.9416, 0.4712], ["O", 0.4159, 0.1737, 0.7424], ["O", 0.7912, 0.1514, 0.5539], ["O", 0.5372, 0.3773, 0.7458], ["La", 0.9915, 0.5318, 0.5436]]}, "structure_after_r2scan": {"lattice_angstrom": [[11.868, 0.06, 0.009], [0.06, 11.706, 0.042], [0.009, 0.042, 11.435]], "sites_fractional": [["Hf", 0.6544, 0.7625, 0.1562], ["O", 0.0116, 0.5236, 0.0073], ["Hf", 0.0457, 0.3924, 0.8662], ["O", 0.9814, 0.8926, 0.1238], ["O", 0.3422, 0.3979, 0.2692], ["O", 0.7095, 0.2106, 0.788], ["Hf", 0.3899, 0.3306, 0.6559], ["Hf", 0.3773, 0.8097, 0.6655], ["Hf", 0.151, 0.8573, 0.1822], ["Hf", 0.4686, 0.5671, 0.5354], ["La", 0.2416, 0.5794, 0.304], ["La", 0.4368, 0.2591, 0.3618], ["La", 0.1236, 0.1122, 0.6597], ["O", 0.4883, 0.3844, 0.5156], ["O", 0.5986, 0.1486, 0.2743], ["O", 0.0901, 0.4849, 0.7241], ["La", 0.1169, 0.8301, 0.5205], ["O", 0.0768, 0.6352, 0.4078], ["Hf", 0.8553, 0.8632, 0.012], ["O", 0.4333, 0.0309, 0.3918], ["O", 0.8104, 0.4109, 0.1624], ["N", 0.2079, 0.8109, 0.03], ["O", 0.027, 0.9455, 0.6727], ["O", 0.8293, 0.6651, 0.1855], ["La", 0.6803, 0.3374, 0.6097], ["N", 0.9576, 0.748, 0.9108], ["Hf", 0.0963, 0.68, 0.992], ["La", 0.7072, 0.5325, 0.3236], ["O", 0.7293, 0.7426, 0.9901], ["La", 0.5626, 0.0316, 0.0994], ["O", 0.49, 0.9568, 0.6749], ["N", 0.5023, 0.8431, 0.1425], ["O", 0.6375, 0.5554, 0.5353], ["O", 0.4888, 0.7506, 0.5389], ["O", 0.6427, 0.7402, 0.3303], ["Hf", 0.9003, 0.2611, 0.4559], ["O", 0.8814, 0.3858, 0.8976], ["O", 0.0776, 0.6774, 0.1759], ["N", 0.1621, 0.3472, 0.0054], ["O", 0.312, 0.2107, 0.5463], ["La", 0.7088, 0.7525, 0.53], ["O", 0.5623, 0.1638, 0.5346], ["O", 0.3836, 0.1043, 0.9986], ["O", 0.8867, 0.3634, 0.5939], ["Hf", 0.927, 0.8323, 0.7505], ["O", 0.0421, 0.2253, 0.8255], ["O", 0.8543, 0.9763, 0.882], ["Hf", 0.3944, 0.0272, 0.8398], ["O", 0.4138, 0.6275, 0.7077], ["O", 0.8181, 0.1581, 0.3129], ["La", 0.1774, 0.1358, 0.0059], ["O", 0.596, 0.5919, 0.1352], ["O", 0.7407, 0.3392, 0.3984], ["O", 0.9803, 0.1915, 0.1044], ["O", 0.2523, 0.7898, 0.3121], ["O", 0.2255, 0.7155, 0.6398], ["O", 0.1637, 0.0275, 0.1894], ["Hf", 0.6795, 0.0964, 0.4283], ["O", 0.0213, 0.1395, 0.4617], ["O", 0.3058, 0.4792, 0.5721], ["O", 0.4342, 0.5967, 0.3646], ["N", 0.3227, 0.571, 0.1057], ["La", 0.4453, 0.8323, 0.3496], ["O", 0.9902, 0.3824, 0.3674], ["La", 0.6777, 0.022, 0.7151], ["La", 0.98, 0.0522, 0.2664], ["La", 0.3881, 0.7414, 0.0038], ["O", 0.768, 0.8438, 0.7017], ["Hf", 0.7147, 0.2735, 0.2175], ["La", 0.011, 0.3759, 0.1647], ["O", 0.2193, 0.5972, 0.8921], ["Hf", 0.4043, 0.0609, 0.5579], ["O", 0.8499, 0.6352, 0.4235], ["Hf", 0.9545, 0.705, 0.3004], ["Hf", 0.2515, 0.563, 0.7158], ["O", 0.4469, 0.3898, 0.0232], ["O", 0.3083, 0.4049, 0.7973], ["Hf", 0.4628, 0.4842, 0.1687], ["N", 0.281, 0.9416, 0.5839], ["O", 0.964, 0.7199, 0.6298], ["O", 0.5672, 0.0376, 0.8913], ["O", 0.2271, 0.0629, 0.8273], ["O", 0.6917, 0.2106, 0.0548], ["O", 0.5776, 0.3745, 0.2461], ["La", 0.8555, 0.1866, 0.9229], ["O", 0.3779, 0.853, 0.835], ["O", 0.9995, 0.8587, 0.3496], ["O", 0.7351, 0.92, 0.1333], ["La", 0.5465, 0.2553, 0.8987], ["La", 0.8146, 0.562, 0.0013], ["Hf", 0.2914, 0.4498, 0.9741], ["O", 0.6748, 0.9419, 0.4819], ["O", 0.4221, 0.171, 0.7399], ["O", 0.785, 0.1529, 0.5506], ["O", 0.532, 0.3749, 0.7408], ["La", 0.9816, 0.5297, 0.5502]]}, "run_times": ["r²SCAN and HSE06 on the channel's crystal in our DFT code (8 atoms): 8 s on 16 vCPUs (Intel Xeon).", "melt, quench and vibrations of the glass with PET-MAD, 6 runs (96 atoms): 1,494 to 1,946 s each on 4 vCPUs (AMD EPYC).", "r²SCAN relaxation of the glass in our DFT code, 6 runs (96 atoms): 214 to 1,687 s each on 16 vCPUs (Intel Xeon).", "levels of the glass in our DFT code, once with HSE06 and twice with dielectric-dependent PBE0, 6 runs (96 atoms): 735 to 1,010 s each on 16 vCPUs (Intel Xeon).", "melt and quench of the insulator on the channel with PET-MAD, 10 runs (270 atoms): 525 to 1,299 s each on 16 vCPUs (AMD EPYC, Intel Xeon).", "r²SCAN relaxation of the stack in our DFT code, 10 runs (366 atoms): 244 to 863 s each on 16 vCPUs (Intel Xeon)."]}